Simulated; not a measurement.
{"property": "core-level binding energies and their shifts (XPS)", "surface": "bare anatase TiO₂(101)", "species": "SiHCl3 (trichlorosilane), after a reaction on the surface. It is split into Cl2HSi (bonded to the surface's O and Ti) and Cl (bonded to the surface's Ti). Within the adsorbate 1 Si–Cl bond opened.", "structure_from": "r²SCAN+rVV10 in our DFT code relaxed it, after a search with a learned potential. That search was for the whole adsorbate and met this product on the way, so other products may lie lower, and the barrier to it wasn't calculated. In that functional it lies at -1.78 eV from the clean slab and the free adsorbate.", "series": ["Core levels of the products of the adsorption of the chlorosilanes on bare anatase TiO₂(101), changing the number of Cl", "Core levels of the products of the adsorption of SiHCl3 on bare oxides, changing the oxide"], "slab": "The slab was cut from the bulk crystal, with 4 corrugated layers, of which the lowest is held. Its back is bare and relaxed. Here its cell has 96 O, 48 Ti, Si, H and 3 Cl in all, on 1.16 nm², which makes 0.86 of the added species per nm².", "definition": "A binding energy is the energy that takes one electron out of that atom's core shell, with the other electrons relaxed and the nuclei held, as in the main line of an X-ray photoelectron spectrum (XPS). It counts from the clean face's vacuum level, with the substrate's own lines held where they are on the clean face, as spectra are aligned in practice. A measured spectrum counts from the sample's Fermi level, and so lies several eV lower, so it's the distances between the lines here, the substrate's included, that compare with one. A shift is this line less the other, so that a positive one is a higher binding energy. Its initial-state part is the change in the depth of the shell's Kohn–Sham level without a hole, and its final-state part is the rest, which is negative where the hole is better screened. Satellites, multiplets and vibrations are left out.", "method": "Plane-wave PAW DFT in VASP 6.6.1, in r²SCAN, HSE06 and PBEsol, all on that one structure, with a cutoff of 450 eV, real-space projectors, Gaussian smearing of 0.05 eV, the Γ point, and the Coulomb kernel cut off across the vacuum. The PAW files are O, Ti_sv, Si_GW, H and Cl_GW. Each energy is the difference of two self-consistent total energies, with and without the hole (ΔSCF). The hole is spherical and has no spin, and the rest of the core is frozen. The runs have no spin. The electron leaves the slab. Our own classical correction turns the thin slab, with a hole in every cell, into a thick solid with one hole. It treats the hole as a charge in a layered dielectric (after Komsa and Pasquarello, Phys. Rev. Lett. 110, 095505, 2013), whose permittivity is the slab's own answer to a field in r²SCAN. With a hole the bands' fillings are held, with few or no empty bands, so VASP's warnings of too few bands and of their order are expected. The energy is minimised until a step gains under 3 meV, or for at most 16 steps (twice, if those still gain over 30), in PBEsol from the ground state's orbitals, and then in each other functional from the last one's. That aims at the state which grows out of the ground state, though where the hole pulls an empty level down, electrons can drift into it. Charges are Bader's, from critic2, and count the hole's own. They're only a rough guide to a shift, since a hole makes its atom's basin swell, and the border between two atoms of one element moves easily. So a species' gain of Bader electrons overstates what the hole draws from the slab, most of all where its atom is bonded to the surface. A bond here is a distance within about 0.4 Å of the sum of two covalent radii. For H that is 0.3 Å, so a line's fragment may be named without an H that bridges to the surface.", "scale": "The calculation gives only differences, so each functional is made to match one measured line of each element, which no shift depends on: Si 2p3/2 at 107.1 eV in SiH4 gas (our estimate from the 107.3 eV that Ozaki et al., 2016 give for Si 2p, which we take for the doublet's centre); Cl 2p3/2 at 207.39 eV in HCl gas (as given by Beach, 1985); Ti 2p3/2 at 453.8 eV from the Fermi level in titanium (as given by the X-Ray Data Booklet), with HSE06 made to match r²SCAN on TiCl4 gas instead; O 1s at 539.9 eV in H2O gas (as given by Ozaki et al., 2016). ", "known_errors": "Our lab check was on OH, water and small molecules on oxides, half of them on TiO₂. r²SCAN missed 14 measured shifts between two lines of one element in one sample by 0.30 eV on average, or 11% of their mean size (HSE06 by 0.31 eV and PBEsol by 0.29 eV), and by 1.1 at most, and had the right sign in 14 of the 14 of 0.2 eV or more. It missed 4 distances between lines of unlike elements by 0.34 eV on average, or 0.16% (HSE06 by 0.26 eV and PBEsol by 0.53 eV), and by 0.5 at most. That met our own marks. It had no case like this one, with such a species on this sort of substrate, so these values' errors may be larger. A transition metal's own line in a compound is less sure: r²SCAN missed 6 measured shifts of Ti, Cr, Fe and Co between gases by 0.45 eV on average, or 18% (HSE06 by 0.30 eV). The scale of Ti is set in a metallic crystal, and carries over to other materials less well. On such scales r²SCAN's binding energies of gases were off from measurements by -0.1 to +0.1 eV for Sn, -1.2 to -0.3 eV for Ti, -1.1 to -0.3 eV for Cr, +0.3 to +0.4 eV for Fe and +0.2 to +0.9 eV for Co (at most 0.3%), and no other element was tested. A distance between such a line and another element's has that error too, and shifts between like compounds should be surer. On the molecules by which we chose the PAW files, r²SCAN's shifts differed on average from those of all-electron PySCF, whose whole core relaxes, by 0.18 eV for Si (7%; 6 molecules; 0.11 eV in the final-state part alone), 0.09 eV for Cl (3%; 7 molecules; 0.03 eV in the final-state part alone), 0.09 eV for Ti (3%; 3 molecules; 0.10 eV in the final-state part alone) and 0.03 eV for O (2%; 8 molecules; 0.05 eV in the final-state part alone). In tests on a few insulators and semiconductors, a line moved by 0.03 eV on average and 0.16 at most with the holes twice as far apart, at the same coverage (21 holes, in PBEsol); by 0.03 eV on average and 0.10 at most with a thicker slab (9 holes, in PBEsol); by 0.01 eV on average and 0.08 at most with a finer k-mesh (15 holes, in PBEsol); by 0.03 eV on average and 0.13 at most with a cutoff of 600 eV and exact projectors (9 holes, in r²SCAN). Between our thin slabs of one compound, the distance of the substrate's own lines from each other varies by up to about 0.4 eV (0.7 in SrTiO₃). No shift of a surface species from a free molecule was checked against measurements, and such a one also has the error of the face's vacuum level. The lines are for this coverage, and include the field of the species in the other cells. In three PBEsol tests outside metals, a quarter of the coverage moved a line by 0.14 to 0.37 eV, or 14 to 27% of the species' change to the vacuum level. A line also depends on its structure: bonds 0.02 Å shorter moved one molecule's Hf 4f by 0.22 eV.", "substrate": {"about": "Its own lines are of a hole on one atom near the clean slab's middle, which is only 6 Å under its outermost atoms, moved by their initial-state shifts to the mean of that element's atoms there.", "binding_energy_eV": {"Ti 2p3/2": {"r²SCAN": 463.4, "HSE06": 463.7, "PBEsol": 462.98}, "O 1s": {"r²SCAN": 535.58, "HSE06": 535.64, "PBEsol": 535.67}}, "electronic_permittivity_in_the_slab's_middle_in_r²SCAN": 5.4, "change_of_the_vacuum_level_from_the_clean_face's_in_r²SCAN_eV": 0.11}, "lines": [{"line": "Si 2p3/2", "atom": "Si1", "which_is": "Si in Cl2HSi, bonded to H and 2 Cl, and to O of the surface", "atoms_like_it_with_itself": 1, "bond_lengths_ang": {"H": [1.46], "Cl": [2.08, 2.08], "surface O": [1.61]}, "height_over_the_clean_face's_outermost_heavy_atom_ang": 1.6, "binding_energy_eV": {"r²SCAN": 108.2, "HSE06": 108.33, "PBEsol": 107.98}, "shifts": [{"from": "free SiHCl3's Si bonded to H and 3 Cl", "eV": {"r²SCAN": -1.35, "HSE06": -1.28, "PBEsol": -1.41}, "initial-state_part_in_r²SCAN_eV": -0.08, "final-state_part_in_r²SCAN_eV": -1.27}], "in_r²SCAN": {"bader_charge_without_and_with_the_hole_e": [2.9, 2.43], "species'_gain_of_bader_electrons_with_the_hole": 0.32, "correction_for_the_hole's_images_already_included_eV": 3.46}}, {"line": "Cl 2p3/2", "atom": "Cl2", "which_is": "Cl, bonded to Ti of the surface", "atoms_like_it_with_itself": 1, "bond_lengths_ang": {"surface Ti": [2.28]}, "height_over_the_clean_face's_outermost_heavy_atom_ang": 1.6, "binding_energy_eV": {"r²SCAN": 203.21, "HSE06": 203.28, "PBEsol": 203.25}, "shifts": [{"from": "free SiHCl3's Cl bonded to Si", "eV": {"r²SCAN": -3.39, "HSE06": -3.32, "PBEsol": -3.34}, "initial-state_part_in_r²SCAN_eV": -1.34, "final-state_part_in_r²SCAN_eV": -2.05}], "in_r²SCAN": {"bader_charge_without_and_with_the_hole_e": [-0.57, 0.07], "species'_gain_of_bader_electrons_with_the_hole": 0.32, "correction_for_the_hole's_images_already_included_eV": 3.35}}, {"line": "Cl 2p3/2", "atom": "Cl3", "which_is": "Cl in Cl2HSi, bonded to Si, and to Ti of the surface", "atoms_like_it_with_itself": 2, "bond_lengths_ang": {"Si": [2.08], "surface Ti": [2.9]}, "height_over_the_clean_face's_outermost_heavy_atom_ang": 1.8, "binding_energy_eV": {"r²SCAN": 205.55, "HSE06": 205.59, "PBEsol": 205.47}, "shifts": [{"from": "free SiHCl3's Cl bonded to Si", "eV": {"r²SCAN": -1.06, "HSE06": -1.01, "PBEsol": -1.12}, "initial-state_part_in_r²SCAN_eV": 0.38, "final-state_part_in_r²SCAN_eV": -1.44}], "in_r²SCAN": {"bader_charge_without_and_with_the_hole_e": [-0.74, 0.01], "species'_gain_of_bader_electrons_with_the_hole": 0.16, "correction_for_the_hole's_images_already_included_eV": 3.48}}, {"line": "Ti 2p3/2", "atom": "Ti4", "which_is": "surface Ti bonded to 5 O, and to Cl of the species", "atoms_like_it_with_itself": 2, "bond_lengths_ang": {"O": [1.8, 1.82, 1.95, 1.97, 2.05], "species Cl": [2.89]}, "height_over_the_clean_face's_outermost_heavy_atom_ang": -0.8, "binding_energy_eV": {"r²SCAN": 463.24, "HSE06": 463.48, "PBEsol": 462.83}, "shifts": [{"from": "the substrate's own line", "eV": {"r²SCAN": -0.16, "HSE06": -0.22, "PBEsol": -0.15}, "initial-state_part_in_r²SCAN_eV": -0.35, "final-state_part_in_r²SCAN_eV": 0.19}], "in_r²SCAN": {"bader_charge_without_and_with_the_hole_e": [2.27, 2.07], "correction_for_the_hole's_images_already_included_eV": 3.08}}, {"line": "Ti 2p3/2", "atom": "Ti5", "which_is": "surface Ti bonded to 5 O, and to Cl of the species", "atoms_like_it_with_itself": 1, "bond_lengths_ang": {"O": [1.89, 1.96, 1.96, 1.98, 2.17], "species Cl": [2.28]}, "height_over_the_clean_face's_outermost_heavy_atom_ang": -0.6, "binding_energy_eV": {"r²SCAN": 463.59, "HSE06": 463.85, "PBEsol": 463.14}, "shifts": [{"from": "the substrate's own line", "eV": {"r²SCAN": 0.19, "HSE06": 0.15, "PBEsol": 0.16}, "initial-state_part_in_r²SCAN_eV": 0.19, "final-state_part_in_r²SCAN_eV": 0.0}], "in_r²SCAN": {"bader_charge_without_and_with_the_hole_e": [2.29, 2.06], "correction_for_the_hole's_images_already_included_eV": 3.16}}, {"line": "O 1s", "atom": "O6", "which_is": "surface O bonded to 2 Ti, and to Si of the species", "atoms_like_it_with_itself": 1, "bond_lengths_ang": {"Ti": [2.04, 2.17], "species Si": [1.61]}, "height_over_the_clean_face's_outermost_heavy_atom_ang": 0.2, "binding_energy_eV": {"r²SCAN": 536.86, "HSE06": 536.91, "PBEsol": 536.85}, "shifts": [{"from": "the substrate's own line", "eV": {"r²SCAN": 1.28, "HSE06": 1.27, "PBEsol": 1.18}, "initial-state_part_in_r²SCAN_eV": 0.31, "final-state_part_in_r²SCAN_eV": 0.97}], "in_r²SCAN": {"bader_charge_without_and_with_the_hole_e": [-1.47, -0.88], "correction_for_the_hole's_images_already_included_eV": 3.27}}], "agreement_of_the_functionals": {"shifts_whose_sign_they_agree_on": 6, "shifts_whose_sign_they_disagree_on": 0, "their_mean_span": "0.09 eV, or 7% of the shifts' mean size"}, "clean_face's_top_atoms'_binding_energies_in_r²SCAN_eV": ["O bonded to 2 Ti, 0.0 Å deep: 535.58", "Ti bonded to 5 O, 0.9 Å deep: 463.26", "O bonded to 3 Ti, 0.6 Å deep: 535.92", "Ti bonded to 6 O, 1.4 Å deep: 463.46", "O bonded to 3 Ti, 1.4 Å deep: 535.66", "O bonded to 3 Ti, 2.4 Å deep: 536.18"], "structure": {"about": "In Å, with z along the outward normal. The atoms with lines are numbered, and the rest of the species and the slab's nearest atoms follow.", "cell_ang": [[11.325, 0.0, 0.0], [0.0, 10.247, 0.0], [0.0, 0.0, 26.0]], "atoms": ["Si1 0.00 0.00 0.00", "Cl2 0.00 -3.41 -0.04", "Cl3 1.66 1.23 0.16", "Ti4 -1.89 2.53 -2.42", "Ti5 0.00 -2.76 -2.22", "O6 0.00 -0.75 -1.43", "H 0.00 -0.85 1.18", "Cl -1.66 1.23 0.16", "O -1.91 3.46 -3.96", "O -1.89 4.16 -1.61", "O 0.00 -4.48 -3.02", "O 0.00 2.06 -2.35", "O -1.93 -3.08 -2.33", "O 1.93 -3.08 -2.33", "O -3.78 2.01 -2.25", "O 0.00 -1.59 -3.81", "Ti 0.00 0.23 -3.21", "O -1.89 0.58 -3.07", "O 1.89 0.58 -3.07", "Ti -1.93 5.30 -3.04", "Ti 1.89 2.53 -2.42", "Ti 1.93 -4.95 -3.04", "Ti -3.77 0.18 -3.03", "O 3.79 2.01 -2.25", "O 1.89 4.16 -1.61", "O -3.76 -0.99 -1.62", "O 3.76 -0.99 -1.62"]}, "run_times": ["the ground state of a slab in VASP, in PBEsol and then r²SCAN and then HSE06, with its answer to a field (149 atoms): 4,307 s on 16 vCPUs (AMD EPYC).", "a core hole of a slab in VASP, in PBEsol and then r²SCAN and then HSE06, 6 runs (149 atoms): 2,106 to 4,036 s each on 16 vCPUs (AMD EPYC, Intel Xeon)."]}